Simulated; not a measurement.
{"formula": "MgMn4S6", "space_group": "P-1", "property": "relaxed structure and formation energy", "method": {"name": "r²SCAN", "program": "dft", "known_error": "On magnetic metals in our tests, it missed measured formation enthalpies by 0.08 eV per atom and volumes by 2% on average. Its competing phases and elements may have used any of our builds. Put on one zero, their energies agreed within 0.13 meV per atom in nine of ten, but about one magnetic run in fifty ended in another state."}, "notes": ["A learned potential took the relaxation's first steps, and DFT finished it. No distortion of lower symmetry was looked for, except any that an order of spins or orbitals brings, so the crystal may be unstable against one.", "The hull is built from a list of measured and predicted phases of these elements, in the same method. Most of those were relaxed by a learned potential and then loosely by DFT, which in a few left the potential's cell as it was.", "In our tests the cohesive energies of 22 transition metals missed by 0.4 eV per atom on average, and a compound carries its elements' errors in proportion.", "A label such as Mn1 counts that element's sites, in the structure's order.", "The formation energy is relative to hcp Mg, antiferromagnetic δ-Mn (lower in r²SCAN than its usual form) and orthorhombic S₈.", "r²SCAN can give a metal moments that are too large, or that the real one lacks, and can choose the wrong order.", "r²SCAN's large moments on Mn made several metals' volumes over 5% too large in our tests."], "caution": "Some of these results are doubtful; see the notes after them.", "structure": {"cell": {"a": 6.11, "b": 6.129, "c": 6.807, "alpha": 63.76, "beta": 89.63, "gamma": 62.84}, "sites": [["Mg", "1a", 0, 0, 0], ["Mn", "2i", 0.1666, 0.6669, 0.5077], ["Mn", "2i", 0.351, 0.3063, 0.0277], ["S", "2i", 0.0911, 0.1604, 0.2558], ["S", "2i", 0.2476, 0.187, 0.7563], ["S", "2i", 0.4227, 0.5129, 0.2296]], "relaxed_in": "r²SCAN", "before_relaxation": {"source": "a calculated one from the Materials Project", "space_group": "R-3", "cell": {"a": 6.13, "c": 17.366}, "sites": [["Mg", "3a", 0, 0, 0], ["Mn", "6c", 0, 0, 0.168], ["Mn", "6c", 0, 0, 0.3382], ["S", "18f", 0.0032, 0.326, 0.2507]]}}, "values": {"formation_energy_eV_per_atom": -1.059, "energy_above_hull_meV_per_atom": 71, "cohesive_energy_eV_per_atom": 4.0, "band_gap_eV": 0.0, "states_at_fermi_level_per_eV_per_atom": 0.12, "unenhanced_sommerfeld_coefficient_mJ_per_K2_per_mol_of_atoms": 0.28, "density_g_per_cm3": 3.67, "volume_Å3_per_atom": 17.93, "magnetic_order": "antiferromagnetic", "kind_of_order_is_decided_in_this_method": false, "net_moment_μB_per_formula_unit": 0.0, "dimensions_of_bonding": 3, "is_polar": false, "nearest_neighbours_Å": {"Mn–S": 2.4, "Mg–S": 2.49}, "neighbours": {"Mg": "6 S (2 at 2.49, 2 at 2.52 and 2 at 2.63 Å) [MgS₆ octahedron]", "Mn1": "6 S at 2.46 to 2.67 Å [MnS₆ octahedron, angles 83 to 96°]", "Mn2": "6 S at 2.40 to 2.85 Å [MnS₆ octahedron, uneven bonds, angles 83 to 98°]", "S1": "4 Mn (3 at 2.40 to 2.54 and 1 at 2.85 Å) and 1 Mg at 2.52 Å", "S2": "4 Mn at 2.44 to 2.65 Å and 1 Mg at 2.49 Å", "S3": "4 Mn at 2.40 to 2.67 Å and 1 Mg at 2.63 Å"}, "shortest_distances_of_other_pairs_Å": {"Mg–Mn": 3.01, "Mn–Mn": 3.09}, "lowest_mixture_of_other_formulas": [{"formula": "MnS", "space_group": "F-43m", "share_of_atoms": 0.545, "formation_energy_eV_per_atom": -1.12, "structure_is_from": "the Materials Project"}, {"formula": "MnS2", "space_group": "P-3m1", "share_of_atoms": 0.273, "formation_energy_eV_per_atom": -0.782, "structure_is_by_analogy": true}, {"formula": "MgS", "space_group": "Fm-3m", "share_of_atoms": 0.182, "formation_energy_eV_per_atom": -1.677, "structure_is_from": "the Materials Project"}], "energy_above_that_mixture_meV_per_atom": 71}, "notes_on_the_results": {"notes": ["The states at the Fermi level are averaged over about 0.1 eV. Its bands overlap so little that this average may be what gives it most of them, so they and the Sommerfeld coefficient are only rough.", "The crystal's relaxation began in space group R-3 with 11 atoms in the primitive cell, and didn't keep that symmetry.", "Through its 6 S, Mg shares faces with 2 Mn, edges with 6 Mn, and corners with 6 Mn. Through its 6 S, Mn1 shares faces with 1 Mg and 1 Mn, edges with 3 Mn, and corners with 3 Mg and 9 Mn (Mn–S–Mn 127 to 137°). Through its 6 S, Mn2 shares a face with 1 Mn, edges with 3 Mg and 3 Mn, and corners with 9 Mn (Mn–S–Mn 127 to 137°).", "The MnS in the mixture lies 45 meV per atom below its usual form, which is in space group Fm-3m (COD 9008675).", "Another structure of this formula, one from the Materials Project in space group R-3, lies 2 meV per atom above the crystal, which counts as a tie, and has nearly the same volume.", "The magnetic order is undecided, since the states that were compared may fill their orbitals differently.", "Against the structure on which the magnetic orders were first compared, the lowest one's relaxation strains the crystal by up to 4.4% and shifts atoms by up to 0.12 Å.", "Any gap is under 0.05 eV, as the valence and conduction bands touch or nearly do.", "Its bands, in r²SCAN, touch or overlap only slightly, and that functional can close a real gap."]}, "run_times": {"relaxation_and_ground_state": ["The learned potential PET-OMat, first guess at the structure, which DFT may not use (11 atoms): 7 s on 4 vCPUs (Intel Xeon).", "r²SCAN single point (11 atoms, 4×4×4 k-mesh, spin-polarised): 12 s on 4 vCPUs (AMD EPYC).", "r²SCAN single point, 27 runs (spin-polarised): from 5 s (11 atoms, 196 k-points, light settings) to 38 s (22 atoms, 100 k-points, light settings) on 16 vCPUs (AMD EPYC), summing to 6.6 min.", "r²SCAN relaxation, 4 runs (spin-polarised): from 18 s (11 atoms, 6×6×6 k-mesh, 6 steps) to 70 s (22 atoms, 96 k-points, 11 steps) on 16 vCPUs (AMD EPYC), summing to 2.1 min.", "r²SCAN single point with band energies, 3 runs (22 atoms, 224 k-points, spin-polarised): from 44 s (bands at 30 k-points) to 1.9 min (bands at 304 k-points) on 16 vCPUs (AMD EPYC), summing to 3.4 min.", "Together these used 3.3 vCPU-hours."]}}